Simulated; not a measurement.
{"formula": "K2NaH2Cl", "space_group": "P4/mmm", "property": "refractive index and optical absorption", "method": {"name": "r²SCAN by independent particles, moved to HSE06's gap, without excitons, local fields, phonons or spin–orbit coupling", "program": "dft", "known_error": "In our tests on 54 crystals with direct gaps over 1.2 eV, it missed the refractive index measured below the gap by 3% on average, while Abbe numbers were about a quarter too high, and absorption near the edge was often only half the measured."}, "notes": ["The onsets share the error of HSE06's gap. In our tests on 150 semiconductors to which it gave 1 to 4 eV, HSE06 missed the measured gap by 0.3 eV on average, and was up to about 1 eV too narrow in ionic ones.", "The remaining notes are on the crystal's structure and ground state.", "The gap in r²SCAN is typically 20 to 30% too narrow, by our tests."], "structure": {"cell": {"a": 4.329, "c": 6.794}, "sites": [["K", "2g", 0, 0, 0.2549], ["Na", "1c", 0.5, 0.5, 0], ["H", "2f", 0, 0.5, 0], ["Cl", "1d", 0.5, 0.5, 0.5]], "relaxed_in": "r²SCAN", "starting_structure": "a calculated one from the Alexandria database"}, "values": {"refractive_index_at_long_wavelengths": 1.59, "electronic_permittivity": 2.54, "refractive_index_at_589_nm": 1.62, "refractive_index_at_589_nm_by_polarisation": {"across c": 1.61, "along c": 1.64}, "birefringence_at_long_wavelengths": 0.025, "birefringence_at_589_nm": 0.028, "abbe_number": 29, "onset_of_direct_absorption_at_1_per_μm_eV": 5.33, "onset_above_band_gap_eV": 1.92, "onset_of_direct_absorption_at_10_per_μm_eV": 5.64, "direct_absorption_at_589_nm_per_μm": 0, "efficiency_of_an_ideal_solar_cell_0.5_μm_thick_by_direct_absorption_percent": 0.0}, "ground_state": {"method": "r²SCAN", "program": "dft", "energy_above_hull_meV_per_atom": 62, "magnetic_order": "none"}, "notes_on_the_results": {"notes": ["Every transition is moved up by 0.47 eV, which makes the least direct gap 3.42 eV, as in HSE06. That is also its band gap.", "The transition across r²SCAN's least direct gap, at Z, is forbidden or nearly so: its Kane energy 2|p|²/m is under 0.01 eV. The first transition at that point whose mean Kane energy is 1 eV or more lies 2.05 eV higher.", "Direct absorption that is under 1 per μm, but can still matter in a thick piece, begins at the least direct gap of 3.42 eV.", "Some polarisation reaches 1 per μm at 5.32 eV, and at 5.45 eV all of them do, a spread of 0.13 eV. By axis, it is first reached at 5.32 eV across c and 5.45 eV along c.", "Up to 10 eV, the mean ε₂, smoothed by 0.1 eV, has peaks of 3.2 at 7.1 eV and 3.1 at 8.6 eV."]}, "run_times": {"this_property": ["HSE06 single point (6 atoms, 64 k-points): 8 s on 16 vCPUs (Intel Xeon).", "r²SCAN single point with independent-particle optics (6 atoms, 128 k-points, 43 bands, k·p interpolation between the k-points): 23 s on 4 vCPUs (Intel Xeon).", "r²SCAN single point with independent-particle optics (6 atoms, 128 k-points, 1 k-point for the optics, 12 empty bands): 7 s on 4 vCPUs (Intel Xeon).", "Together these used 4.1 vCPU-minutes."]}}